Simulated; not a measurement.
{"series": "TaI4* → TaI3* + I*, on the clean faces of conductors", "what_changes": "the face", "about": "These values are gathered from the members' own records, and the series may have further members that aren't given here. A pair of members is compared in the methods that have both. The methods disagree on it if two put it in opposite orders, each by more than any stated margin, and it's otherwise too close to tell if one is within that margin. Signs are counted likewise. A percentage is null where the mean size is within the margin. Agreement between methods doesn't show that they're right.", "quantities": [{"quantity": "the reaction's energy, in eV", "methods_and_checks": ["Plane-wave PAW DFT. rev-vdW-DF2 made the structures and vibrations, from starts that learned potentials proposed, and r²SCAN+rVV10, optB88-vdW and RPBE are single points on those structures. optB88-vdW is close kin to rev-vdW-DF2, so their agreement shows little, and RPBE has no dispersion, so it binds large fragments too weakly. A star marks what is adsorbed. Each fragment is alone in its cell on a clean face, where a film that grows is crowded and rough. Energies are electronic, with no zero-point energy unless they say so. Against 9 binding energies of H, O and small molecules on Ru, Rh and Ir, derived from measurements, the mean absolute error was 0.33 eV (29% of the mean size) in rev-vdW-DF2, 0.49 (43%) in r²SCAN+rVV10, 0.33 (29%) in optB88-vdW and 0.29 (25%) in RPBE. In rev-vdW-DF2, all of them were too strong. RPBE's error is mostly that of NH₃ and two alkanes, which it binds too weakly or not at all. In rev-vdW-DF2, 7 differences between them of over 0.2 eV (0.61 on average) were 25% off, and 100% had the right sign. So rev-vdW-DF2 missed our pass mark (0.2 eV and 25%, with differences under 50% off and 85% right in sign). Trends between faces are barely tested. No measured case had a halogen, a precursor or a large ligand, or was on Mo or a compound. In all 26 whole reactions that were checked against tabulated enthalpies (of metal halides, carbonyls and RuO₄), all four methods put the way from the gaseous precursor to the film too far uphill, by a mean 1.6 to 1.9 eV a molecule (47% to 57% of the mean size). Their spread doesn't show this error, and how it's shared among the steps is unknown."], "members": [{"member": "Al₃Ta(110)", "rev-vdW-DF2": -0.43, "r²SCAN+rVV10": -0.38, "optB88-vdW": -0.46, "RPBE": -0.6}, {"member": "TaSi₂(10-12)", "note": "TaI3* moves distant atoms of the slab by up to 0.84 Å, so its energy may include a change of the face itself. I* moves an atom of the slab by 1.39 Å, so it doesn't simply lie on the face as that was cut.", "rev-vdW-DF2": -0.52, "r²SCAN+rVV10": -0.68, "optB88-vdW": -0.58, "RPBE": -0.38}, {"member": "ε-TaN(10-11)", "rev-vdW-DF2": -1.52, "r²SCAN+rVV10": -1.59, "optB88-vdW": -1.43, "RPBE": -1.29}], "agreement": {"margin": 0.05, "all methods but RPBE": {"on_each_member's_sign": {"agree": 3, "disagree": 0}, "on_each_pair's_order": {"agree": 3, "disagree": 0}}, "all methods": {"on_each_member's_sign": {"agree": 3, "disagree": 0}, "on_each_pair's_order": {"agree": 2, "disagree": 1}}, "r²SCAN+rVV10 against rev-vdW-DF2": {"on_each_member's_sign": {"agree": 3, "disagree": 0}, "on_each_pair's_order": {"agree": 3, "disagree": 0}, "mean_difference": -0.06, "mean_absolute_difference_as_percent_of_the_mean_size": 11.3, "mean_absolute_difference_in_changes_between_members_as_percent_of_their_mean_size": 19.3}, "optB88-vdW against rev-vdW-DF2": {"on_each_member's_sign": {"agree": 3, "disagree": 0}, "on_each_pair's_order": {"agree": 3, "disagree": 0}, "mean_difference": 0.0, "mean_absolute_difference_as_percent_of_the_mean_size": 7.3, "mean_absolute_difference_in_changes_between_members_as_percent_of_their_mean_size": 13.8}, "RPBE against rev-vdW-DF2": {"on_each_member's_sign": {"agree": 3, "disagree": 0}, "on_each_pair's_order": {"agree": 2, "disagree": 1}, "mean_difference": 0.0667, "mean_absolute_difference_as_percent_of_the_mean_size": 21.9, "mean_absolute_difference_in_changes_between_members_as_percent_of_their_mean_size": 36.7}}}, {"quantity": "the barrier, as the rise from the reactants to the highest of them, the top and the products, in eV", "methods_and_checks": ["Plane-wave PAW DFT. rev-vdW-DF2 made the structures and vibrations, from starts that learned potentials proposed, and r²SCAN+rVV10, optB88-vdW and RPBE are single points on those structures. optB88-vdW is close kin to rev-vdW-DF2, so their agreement shows little, and RPBE has no dispersion, so it binds large fragments too weakly. A star marks what is adsorbed. Each fragment is alone in its cell on a clean face, where a film that grows is crowded and rough. Energies are electronic, with no zero-point energy unless they say so. Against 15 barriers of small molecules on Ru, Rh, Ir and NiAl, derived from measurements (three are those of functionals that match molecular beams, one of them RPBE), the mean absolute error was 0.41 eV (46% of the mean size) in rev-vdW-DF2, 0.50 (55%) in r²SCAN+rVV10, 0.35 (39%) in optB88-vdW and 0.16 (18%) in RPBE. On average rev-vdW-DF2 put the 7 from the gas 0.56 eV (77%) too low, the 5 splittings on the surface 0.29 eV (31%) too low and the 3 recombinations 0.28 eV (22%) too high. In rev-vdW-DF2, 29 differences between them of over 0.2 eV (0.87 on average) were 58% off, and 86% had the right sign. So rev-vdW-DF2 missed our pass mark (0.2 eV and 25%, with differences under 50% off and 85% right in sign). RPBE met it. Trends between faces are barely tested. No measured case had a halogen, a precursor or a large ligand, or was on Mo or a silicide. In all 26 whole reactions that were checked against tabulated enthalpies (of metal halides, carbonyls and RuO₄), all four methods put the way from the gaseous precursor to the film too far uphill, by a mean 1.6 to 1.9 eV a molecule (47% to 57% of the mean size). Their spread doesn't show this error, and how it's shared among the steps is unknown."]}]}